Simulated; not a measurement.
{"material": "amorphous SiO₂/largely crystalline HfO₂ with an oxide layer of 50% Ce and 50% Li", "family": "dipole layers between amorphous silica and largely crystalline hafnia", "design": {"dopant": "Li", "codopant": "Ce", "share": 50}, "added_cations_1e14_per_cm2": {"Ce": 3.63, "Li": 3.63}, "method": "Learned potentials made this structure. NEP89 quenched the two films, and PET-MAD relaxed them, and then, with every mass set to 25 u, melted the middle of the stack at 5000 K, held it at 3200 K for 4.5 ps, cooled it to 1400 K in 9 ps and then to 100 K, and relaxed it. r²SCAN in our DFT code at 500 eV (PAW, Γ point, dipole correction) then relaxed it for up to 12 steps, towards 0.12 eV/Å. Atoms tagged 0 stayed where the potentials put them, and those tagged 2 moved as one body. The undoped stacks' and crystalline oxides' values were calculated beforehand in our DFT code, with the same PAW files. A threshold shift is the vacuum step of a blank, which is the same stack with a layer of HfO₂, less this stack's.", "check_against_measurements": {"summary": "This method missed its check against measured shifts twice. At first, against the stack with no layer, only three of La, Al, Y, Mg and Sc had the right sign, where four were asked. The blank was brought in after that, and Ti, Ta, Sr and three lanthanides were tried, the last with Y standing in for them in the melt. Differences between layers were then 0.32 V off (root mean square), where 0.25 was allowed and predicting no change gives 0.44. Against the blank, ten of the 11 shifts were too negative, and two of the three measured as positive weren't reproduced. The most negative shift was about twice the largest reported for it, and for the four new elements with negative measured shifts, differences were no better than predicting none. So the check supports a large change's direction, and not its size. Most measured doses are unknown, and two values are inferred from abstracts. The other elements, and the gap, thickness and energy, are unchecked.", "properties": {"threshold shift": {"bar": "missed, with differences between layers 0.32 V off, where 0.25 was allowed and predicting no change gives 0.44, and two of three measured positive shifts not reproduced", "least_change_taken_as_resolved": "0.75 V"}}}, "limits": "There is no silicon channel, gate metal or fixed charge, and the layer was put at the interface by hand. The potentials have no explicit long-range electrostatics. PET-MAD's energies favour large dipoles more than r²SCAN's do, so it probably exaggerates differences between layers. The slab's free faces can set its gap. The melt's height is fixed by an assumed volume for each oxide, which the added thickness mostly repeats.", "zero_of_the_shifts": "The blank only adds HfO₂ to HfO₂, which should shift nothing, yet its vacuum step lies 0.26 ± 0.05 V from that of the stack with no layer, for an unknown cause. So the zero of these shifts is unsure by about that much, and those from the blank were mostly more negative than the measured ones.", "cells": 121, "threshold_shift_V": {"mean": -0.729, "standard_error": 0.064}, "added_thickness_angstrom": {"mean": 1.935, "standard_error": 0.023}, "slab_gap_r2SCAN_plus_HSE06_opening_eV": {"mean": 2.706, "standard_error": 0.04}, "energy_per_cation_from_crystalline_oxide_eV": {"mean": -0.065, "standard_error": 0.033}, "single_cells_shifts_V": [-0.33, -0.01, -1.09, -1.11, -0.28, -1.04, -1.08, -0.53, -0.4, -0.06, -1.19, -0.18, 0.05, 1.41, -2.41, -1.43, -1.18, -0.37, -1.41, 0.05, 0.06, 0.07, -0.41, -0.52, -1.21, -0.68, -1.19, -0.09, -1.25, -1.63, 0.38, -0.12, -0.72, -1.43, -0.29, -0.49, -0.48, -0.62, -0.77, -0.12, -1.05, -0.65, -1.14, 0.56, -0.23, 0.26, -0.15, 0.59, -0.91, -0.76, -0.21, -1.55, -1.59, -0.5, -1.01, -1.11, 0.06, -0.16, -1.94, -2.69, -1.01, -0.47, -0.85, -1.18, -1.51, -0.43, -0.47, 0.69, -1.78, -1.73, -0.42, -0.86, -0.89, -1.02, -1.68, -0.49, -0.65, -1.3, -1.12, 0.11, -0.06, -0.61, -0.9, -1.86, -1.0, 0.12, -0.25, 0.36, -0.59, -1.39, -1.56, -2.21, -1.37, -0.94, -1.28, 0.26, -1.64, 0.23, -1.6, -1.15, -1.07, -1.71, -0.69, -0.56, -1.59, -0.14, -0.49, 0.51, -0.57, -0.11, -1.15, -1.03, -0.42, -0.51, -0.16, -1.32, -1.82, -1.5, -0.44, 0.18, -0.77], "report": "Means over 121 cells, each ± its standard error. Learned potentials melted, quenched and relaxed them, and r²SCAN relaxed their middles further.\nLeft out: 7 because the gap was under 0.2 eV.\nThreshold shift from the blank: −0.73 ± 0.06 V. Single cells scatter by 0.70 V, with quartiles of −1.19, −0.68 and −0.21 V.\nThat is a dipole of −0.27 ± 0.02 D for each added cation, counted positive where the hafnia's side is positive.\nFrom the stack with no layer, the shift would be −0.47 ± 0.07 V. The check against measurements didn't settle which zero is better.\nFormal ionic charges on the same atoms, with no electronic screening, would give −2.34 ± 0.34 V from the blank.\nIn 4 of the cells, HSE06 at fixed atoms moves the shift by −0.03 ± 0.03 V. That isn't included.\nNo measured shift was compared for Ce.\nNo measured shift was compared for Li.\nCe: effective coordination number 4.8, with Ce–O bonds of 2.22 Å. Of its oxygens, 46% also bind Si and 57% Hf. Its depths have a standard deviation of 1.8 Å.\nLi: effective coordination number 3.2, with Li–O bonds of 1.96 Å. Of its oxygens, 54% also bind Si and 54% Hf. Its depths have a standard deviation of 2.9 Å.\nAgainst the stack with no layer, Si–O–Si bridges change by −2.7 ± 0.2 a cell, and oxygens on just one Si by +5.6 ± 0.4. Against the blank, whose HfO₂ itself opens about two bridges, they change by −0.6 ± 0.2 and +1.4 ± 0.4.\nThickness added to the stack with no layer: +1.93 ± 0.02 Å. The melt was held 1.96 Å taller, by an assumed 26.9 Å³ for each added cation with its oxygen, so this thickness mostly repeats an input.\nGap of the whole slab: 2.71 ± 0.04 eV, against 5.09 in the blank. It is r²SCAN's mean of 1.22 eV, plus the 1.48 eV that HSE06 adds in 4 of the cells.\nIn r²SCAN the highest filled state lies 94% on O, with 45% in the two unmelted outer layers. In r²SCAN the lowest empty state lies 96% on Ce, with 0% in the two unmelted outer layers. A state's shares are as our DFT code divides it among the atoms, and another division would give other shares.\nEnergy to take in a cation from CeO₂ (space group 225, relaxed in r²SCAN in VASP) and Li₂O (space group 225, relaxed in r²SCAN in VASP): −0.07 ± 0.03 eV. It includes what the fast quench leaves in the glass.\nr²SCAN's root mean square force on the melted atoms was 0.26 eV/Å before it relaxed them. The largest force left in a cell has a median of 0.10 eV/Å, and is at most 1.04.", "run_times": ["melt and quench of 2 cells with the learned potential PET-MAD, 64 runs (162 atoms): 2,129 to 5,358 s each on 4 vCPUs (AMD EPYC, Intel Xeon).", "r²SCAN relaxation in our DFT code, 128 runs (162 atoms): 332 to 5,263 s each on 16 vCPUs (AMD EPYC, Intel Xeon).", "HSE06 single point in our DFT code, 4 runs (162 atoms): 456 to 1,578 s each on 16 vCPUs (AMD EPYC, Intel Xeon)."]}